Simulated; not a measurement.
{"reaction": "InMe2(iPr) → InHMe2 + propene", "what": "β-Hydride elimination from iPr in isopropyldimethylindium, in the gas", "ligands": {"Me": "methyl", "iPr": "isopropyl"}, "about": "Each species is calculated as one uncharged molecule in vacuum, in its lowest form found, whatever its form in a real solid, liquid or vapour. Molecules are chosen to fill series, and some have never been made.", "series": ["β-Hydride elimination from iPr in MMe2(iPr), in the gas", "β-Hydride elimination from X in InMe2X, in the gas", "β-Hydride elimination from iPr in In(iPr)Z2, in the gas"], "method": {"program": "The DFT code, in Gaussian basis sets, with all electrons and scalar relativity (X2C).", "structures": "Shapes, conformers and spins were searched with the learned potential OrbMol-v2. The lowest few of each spin were then relaxed in PBE0-D3(BJ), which also gave the harmonic vibrations. That used x2c-TZVPPall on C and H, and the energies' basis on other atoms.", "energies": "Single points on those structures, each with a search for lower electronic states, in x2c-TZVPPall (quadruple zeta from K on) with added diffuse functions, and with no counterpoise correction. Open shells are unrestricted, and so is a singlet where that lowers it. Each species has the spin that is lowest in ωB97M-V, which is the main method. ωB97M(2) is a double hybrid.", "CCSD(T)": "On restricted Hartree–Fock orbitals, in x2c-TZVPPall, plus MP2's change on going to x2c-QZVPPall with added diffuse functions. Hf to Hg instead have cc-pwCVTZ-PP and cc-pwCVQZ-PP, with core potentials. The valence is correlated, with any shells just under it, and the rest is frozen. It isn't extrapolated to a complete basis.", "thermal_terms": "An ideal gas at 1 bar, of rigid rotors with PBE0-D3(BJ)'s unscaled harmonic vibrations. The entropy of modes under about 100 cm⁻¹ is damped by Grimme's formula. Only one conformer counts, so entropies and free energies of floppy molecules are rough. All the methods share these terms, and the spin–orbit shift.", "charges_and_bond_orders": "Intrinsic charges and spin populations come from the DFT code's own form of intrinsic atomic orbitals, and bond orders are Wiberg–Mayer indices in similar orbitals.", "spin_orbit_coupling": "Its shift is that of self-consistent two-component PBE0, in a triple-zeta basis with spin–orbit core potentials on heavy atoms. A light degenerate radical has its first-order lowering instead, and a free F, Cl or Br atom has its hydride's shift plus that lowering (an atom's from the DFT code's built-in PBE atom)."}, "check_against_measurements": "This kind of step is unchecked, as the check had no such case. On 16 measured enthalpies of reductive elimination (of H2, CH4, SiH4 or a halogen, mostly from groups 13 and 14), ωB97M-V is off by a mean of 11 kJ/mol (3.7%), and passes the marks that were set beforehand.", "check_of_the_search": "Of 139 random reactions that were searched again, with 2.5 times the effort and other random starts, 0 of 263 species and 2 of 32 saddles came out over 4 kJ/mol lower. The largest fall in a barrier was 41 kJ/mol (13%). The reaction enthalpies moved by a mean of 0.1 kJ/mol (0.04%). That leaves out 1 whose repeat hadn't ended.", "products_less_reactants": {"enthalpy_at_298_K_kJ_per_mol": {"ωB97M-V": 77.9, "PBE0-D3(BJ)": 89.4, "r²SCAN-D4": 81.4, "ωB97M(2)": 81.9, "CCSD(T)": 81.5}, "agreement": "The 5 values agree on its sign. They span 11 kJ/mol, or 15% of ωB97M-V's.", "its_parts_kJ_per_mol": {"ωB97M-V electronic energy": 95.1, "spin–orbit shift": 0.0, "PBE0-D3(BJ) zero-point energy": -17.7, "heating to 298 K": 0.5}, "PBE0-D3(BJ)_entropy_at_298_K_J_per_mol_K": 148, "ωB97M-V_Gibbs_energy_at_1_bar_kJ_per_mol": {"298 K": 34, "500 K": 2, "700 K": -31}, "D3(BJ)_dispersion's_part_of_PBE0's_value_kJ_per_mol": 11.3}, "barrier": {"path": "One step, in the reactant's spin, in which a hydrogen moves from the ligand's β carbon to the centre, through a four-membered ring. No other mechanism was searched, and one may be faster.", "search": "It's the lowest found in 16 tries with the learned potential OrbMol-v2, refined in PBE0-D3(BJ). Only the potential's own saddle, which lies close by, was followed downhill to both sides.", "check_against_measurements": "This reaction counts as unchecked, as the check had too few cases like it. A check on 9 measured activation energies (of β-hydride elimination from alkyls of B, Al and Ga, and of the decay of SiH4, Si2H6 and GeH4) missed its marks, as only 5 gave a saddle in PBE0. With ωB97M-V added for such saddles, 9 of the same cases give one, and ωB97M-V is off by a mean of 10 kJ/mol (6.3%), and most on Si2H6, whose saddle lies under its products. Its changes between like molecules are 83% off, and too few are clear for a verdict.", "from_the_separate_reactants_to_the_saddle_without_tunnelling": {"enthalpy_at_298_K_kJ_per_mol": {"ωB97M-V": 150.0, "PBE0-D3(BJ)": 144.3, "r²SCAN-D4": 131.2, "ωB97M(2)": 150.6, "CCSD(T)": 149.7}, "agreement": "The 5 values agree on its sign. They span 19 kJ/mol, or 13% of ωB97M-V's.", "its_parts_kJ_per_mol": {"ωB97M-V electronic energy": 163.1, "spin–orbit shift": 0.2, "PBE0-D3(BJ) zero-point energy": -11.0, "heating to 298 K": -2.2}, "PBE0-D3(BJ)_entropy_at_298_K_J_per_mol_K": -25, "ωB97M-V_Gibbs_energy_at_1_bar_kJ_per_mol": {"298 K": 158, "500 K": 161, "700 K": 165}, "D3(BJ)_dispersion's_part_of_PBE0's_value_kJ_per_mol": -2.3}, "saddle_in_PBE0-D3(BJ)": {"imaginary_wavenumber_cm⁻¹": 915, "breaking": [{"bond": "C–H", "length_Å": 1.647, "order": 0.35}, {"bond": "In–C", "length_Å": 2.399, "order": 0.45}], "forming": [{"bond": "In–H", "length_Å": 1.882, "order": 0.5}], "moving_hydrogen's_intrinsic_charge_e": -0.12, "centre's_intrinsic_charge_e": 0.81, "atoms_Å": "In 0.000 0.000 0.000; C -0.427 0.733 -1.970; H -1.346 1.319 -1.960; H -0.543 -0.096 -2.667; H 0.395 1.363 -2.307; C -0.586 -1.504 1.414; H -1.656 -1.445 1.612; H -0.350 -2.499 1.039; H -0.045 -1.342 2.346; C -0.306 3.215 0.527; C 0.170 2.012 1.295; C 1.507 1.584 1.222; H -1.375 3.176 0.313; H -0.122 4.146 1.077; H 0.209 3.303 -0.433; H -0.370 1.757 2.201; H 2.214 2.149 0.622; H 1.841 0.279 0.276; H 1.953 1.070 2.064"}}, "rates": {"method": "Transition-state theory for this one path, with no tunnelling or recrossing. It's capped where the step or its reverse would outrun the collisions of hard spheres 5 Å across. It's the forward rate alone, in the high-pressure limit, so a small molecule at a reactor's pressure can be far slower, and a surface far faster. The rates aren't checked against measurements, and an error of 10 kJ/mol changes one 8-fold at 300 °C. The methods share their entropies, whose error can be tenfold too, and isn't in the spread.", "200 °C": {"log10_of_the_rate_per_s": {"ωB97M-V": -4.8, "PBE0-D3(BJ)": -4.1, "r²SCAN-D4": -2.7, "ωB97M(2)": -4.8, "CCSD(T)": -4.7}, "spread_across_methods_in_powers_of_ten": 2.1, "in_ωB97M-V": {"set_by": "the saddle", "ΔH_kJ_per_mol": 149, "log10_of_the_prefactor_of_exp(−ΔH/RT)_per_s": 11.7}}, "300 °C": {"log10_of_the_rate_per_s": {"ωB97M-V": -1.7, "PBE0-D3(BJ)": -1.2, "r²SCAN-D4": 0.0, "ωB97M(2)": -1.8, "CCSD(T)": -1.7}, "spread_across_methods_in_powers_of_ten": 1.8, "in_ωB97M-V": {"set_by": "the saddle", "ΔH_kJ_per_mol": 149, "log10_of_the_prefactor_of_exp(−ΔH/RT)_per_s": 11.9}}, "400 °C": {"log10_of_the_rate_per_s": {"ωB97M-V": 0.4, "PBE0-D3(BJ)": 0.8, "r²SCAN-D4": 1.9, "ωB97M(2)": 0.3, "CCSD(T)": 0.4}, "spread_across_methods_in_powers_of_ten": 1.5, "in_ωB97M-V": {"set_by": "the saddle", "ΔH_kJ_per_mol": 149, "log10_of_the_prefactor_of_exp(−ΔH/RT)_per_s": 12.0}}}, "species": [{"species": "InMe2(iPr)", "name": "isopropyldimethylindium", "formula": "C5H13In", "spin": "singlet", "starts_relaxed": {"by the learned potential": 24, "by DFT, until clearly higher": 2}, "in_PBE0-D3(BJ)": {"bonds_to_the_centre": [{"ligand": "Me", "count": 2, "distances_Å": {"In–C": 2.167}, "bond_order": 0.85, "relaxed_force_constant_N_per_m": 182, "ligand's_intrinsic_charge_e": -0.33}, {"ligand": "iPr", "count": 1, "distances_Å": {"In–C": 2.191}, "bond_order": 0.79, "relaxed_force_constant_N_per_m": 169, "ligand's_intrinsic_charge_e": -0.3}], "angles_degrees": {"C–In–C": [119, 120, 121]}, "centre's_charge_e": {"intrinsic": 0.97, "Bader": 1.22}, "dipole_moment_D": 0.23, "highest_filled_level_eV": -6.33, "orbital_gap_eV": 5.37, "zero_point_energy_kJ_per_mol": 426.5, "entropy_at_298_K_J_per_mol_K": 454, "strongest_harmonic_infrared_bands_[cm⁻¹,km/mol]": [[675, 52], [727, 86], [3004, 144], [3067, 73], [3101, 59]], "atoms_Å": "In 0.000 0.000 0.000; C 0.643 -0.597 -1.981; H -0.080 -1.260 -2.456; H 1.596 -1.127 -1.912; H 0.797 0.278 -2.615; C -1.461 -1.165 1.097; H -2.107 -0.520 1.693; H -2.076 -1.765 0.427; H -0.945 -1.842 1.782; C -0.254 2.701 1.475; C 0.841 1.818 0.889; C 1.712 2.587 -0.093; H -0.857 2.177 2.219; H 0.169 3.589 1.962; H -0.937 3.067 0.701; H 1.472 1.468 1.714; H 1.136 2.936 -0.956; H 2.535 1.982 -0.481; H 2.152 3.478 0.374"}}, {"species": "InHMe2", "name": "hydridodimethylindium", "formula": "C2H7In", "spin": "singlet", "starts_relaxed": {"by the learned potential": 16, "by DFT, until clearly higher": 1}, "in_PBE0-D3(BJ)": {"bonds_to_the_centre": [{"ligand": "H", "count": 1, "distances_Å": {"In–H": 1.738}, "bond_order": 0.9, "relaxed_force_constant_N_per_m": 178, "ligand's_intrinsic_charge_e": -0.2}, {"ligand": "Me", "count": 2, "distances_Å": {"In–C": 2.158}, "bond_order": 0.87, "relaxed_force_constant_N_per_m": 190, "ligand's_intrinsic_charge_e": -0.33}], "angles_degrees": {"C–In–C": [120], "C–In–H": [119, 121]}, "centre's_charge_e": {"intrinsic": 0.86, "Bader": 1.19}, "dipole_moment_D": 0.58, "highest_filled_level_eV": -7.2, "orbital_gap_eV": 5.99, "zero_point_energy_kJ_per_mol": 199.5, "entropy_at_298_K_J_per_mol_K": 337, "strongest_harmonic_infrared_bands_[cm⁻¹,km/mol]": [[330, 43], [450, 137], [707, 136], [740, 63], [1764, 290]], "atoms_Å": "In 0.000 0.000 0.000; H -0.787 -0.810 -1.321; C -1.087 1.377 1.258; H -1.017 1.059 2.300; H -0.637 2.370 1.189; H -2.137 1.447 0.980; C 2.093 -0.374 0.373; H 2.431 0.105 1.291; H 2.689 0.008 -0.460; H 2.279 -1.447 0.442"}}, {"species": "propene", "name": "propene", "formula": "C3H6", "smiles": "C=CC", "spin": "singlet"}], "run_times": ["search over shapes, conformers and spins, with the learned potential OrbMol-v2, 3 runs (9 to 19 atoms): 18 to 68 s each on 4 vCPUs (AMD EPYC).", "PBE0-D3(BJ) relaxations and vibrations, in the DFT code (19 atoms): 164 s on 8 vCPUs (AMD EPYC).", "single points in four functionals, with PBE0's charges and bond orders, in the DFT code, 2 runs (19 atoms): 98 to 113 s each on 8 vCPUs (AMD EPYC).", "PBE0-D3(BJ) relaxations and vibrations, in the DFT code, 2 runs (9 to 10 atoms): 12 to 87 s each on 4 vCPUs (AMD EPYC).", "single points in four functionals, with PBE0's charges and bond orders, in the DFT code, 2 runs (9 to 10 atoms): 27 to 69 s each on 4 vCPUs (AMD EPYC).", "PBE0 single points without and with spin–orbit coupling, in the DFT code, 2 runs (19 atoms): 13 to 15 s each on 8 vCPUs (AMD EPYC).", "CCSD(T) in a triple-zeta basis, and MP2 in a quadruple-zeta one, in the DFT code, 2 runs (19 atoms): 226 to 258 s each on 16 vCPUs (AMD EPYC).", "PBE0 single points without and with spin–orbit coupling, in the DFT code, 2 runs (9 to 10 atoms): 4 to 8 s each on 4 vCPUs (AMD EPYC).", "CCSD(T) in a triple-zeta basis, and MP2 in a quadruple-zeta one, in the DFT code, 2 runs (9 to 10 atoms): 7 to 32 s each on 8 vCPUs (AMD EPYC).", "search for the saddle point, with the learned potential OrbMol-v2 (19 atoms): 316 s on 4 vCPUs (AMD EPYC).", "PBE0-D3(BJ) saddle search and vibrations, in the DFT code (19 atoms): 124 s on 8 vCPUs (AMD EPYC)."]}